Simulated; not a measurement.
{"formula": "LaYPt", "space_group": "P4/nmm", "property": "optical response and colour of a metal", "method": {"name": "r²SCAN", "program": "dft", "known_error": "In our tests on 21 metals, its reflectance near 633 nm missed the measured one by 4 percentage points in the median, but by 19 to 28 in copper, TiN and AuAl₂, and in an earlier test by 38 in VN."}, "notes": ["The spectrum is that of independent particles, without local fields or spin–orbit coupling. The free electrons' damping isn't calculated, but taken as 0.1 eV. The transitions between bands are smeared by 0.1 eV, and their lifetimes, which would smooth peaks and dips, are left out.", "A reflectance is a flat surface's at normal incidence, and the colour is that of its mirror reflection in daylight. They and ε are means over polarisations. The film is free-standing and has that mean ε, and the sunlight is AM1.5G. The sphere is far smaller than the wavelength, and a value for a range is a mean over photon energy.", "r²SCAN misplaces the f levels of La, so the transitions from or to them are unreliable.", "The lowest plasmon is taken as the first energy at which ε₁ rises through zero with an ε₂ under 2, or under 5 if that zero is sharp. The strongest peak of energy loss can lie far higher. Over 8 eV ε₁ often grazes zero, so the plasmon can be many eV wide, and another zero could have counted. Its energy hasn't been tested against measurement."], "values": {"unscreened_plasma_energy_of_free_electrons_eV": 4.17, "least_unscreened_plasma_energy_over_polarisations_eV": 3.61, "polarisation_of_plasmon_and_onset": "along c", "lowest_plasmon_eV": 12.24, "interband_onset_eV": null, "reflectance_percent": {"450 nm": 41, "550 nm": 55, "633 nm": 57, "650 nm": 57}, "permittivity_at_633_nm": {"ε1": -3.6, "ε2": 18}, "interband_ε2": {"0.5 eV": 30, "0.75 eV": 12, "1 eV": 13, "1.25 eV": 18, "1.5 eV": 21, "2 eV": 17, "3 eV": 9.4, "5 eV": 9.0}, "plasmonic_quality_−ε1/ε2_at_633_nm": 0.2, "colour_CIELAB": {"L*": 78, "a*": 0, "b*": 14, "C*": 14}, "sunlight_absorbed_by_an_opaque_piece_percent": 45, "daylight_through_a_10_nm_film_percent": 32, "width_of_hyperbolic_range_eV": 0.0, "absorption_of_a_small_sphere_in_water_um2_per_um3": {"400 to 700 nm": 21, "700 to 1350 nm": 6.2}, "mean_interband_ε2_from_800_to_2500_nm": 17}, "structure": {"origin_choice": 2, "cell": {"a": 4.886, "c": 7.028}, "sites": [["La", "2c", 0.25, 0.25, 0.3872], ["Y", "2a", 0.75, 0.25, 0], ["Pt", "2c", 0.25, 0.25, 0.7829]], "relaxed_in": "r²SCAN", "starting_structure": "a calculated one from the Alexandria database"}, "ground_state": {"method": "r²SCAN", "program": "dft", "energy_above_hull_meV_per_atom": 39, "magnetic_order": "none"}, "notes_on_the_results": {"notes": ["The free electrons' plasma energy is 4.17 eV (3.6 across c and 5.1 along c). The plasmon is given for light polarised along c, where the crystal conducts best. That polarisation's ε₁ first rises through zero at 2.54 eV, but with an ε₂ of 9.3 that is too damped to count as a plasmon. The lowest zero that is sharp, or has little loss, is the plasmon at 12.24 eV.", "Up to 8 eV, the mean ε₂ of the transitions between bands has local peaks of 21 at 1.6 eV and 9.1 at 5.0 eV. For light polarised along c, the ε₂ of the transitions between bands is already over 1 at 0.3 eV, the lowest energy that is looked at, so no onset is given. A clear window, in which it stays under 1 just above the plasmon, is looked for only where the plasmon lies under 5 eV.", "At 633 nm, depending on the polarisation, it reflects 55% across c and 62% along c, a contrast of 7 points.", "The absorption of a small sphere of it in water has no strong, clear peak between 0.5 and 5 eV, but rises to 51 μm² per μm³ by 5 eV. The sphere's plasmon needs ε₁ near −3.5 and a small ε₂.", "From 3.39 eV to 4.40 eV, ε₁ is negative for one polarisation and positive for another, and that is the widest of several such stretches. But to count as hyperbolic it has to be larger in size than ε₂ in both, and no such range is 0.05 eV wide. Within that stretch it comes nearest at 4.26 eV, where ε is 1.1 + 6.4i across c and −1.1 + 6.7i along c.", "The remaining notes are on the crystal's structure and ground state.", "The crystal's relaxation began in space group C2/m with 6 atoms in the primitive cell, and ended within 0.03 Å of the higher symmetry of space group P4/nmm."]}, "run_times": {"this_property": ["r²SCAN single point with independent-particle optics (6 atoms, 384 k-points, 192-point k-mesh for the optics, 133 bands, k·p interpolation between the k-points): 3.9 min on 4 vCPUs (Intel Xeon)."]}}